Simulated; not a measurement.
{"formula": "BaSr8In2", "space_group": "C2/m", "property": "Bader charges", "method": {"name": "r²SCAN, with Bader's analysis of the density", "program": "our DFT code", "known_error": "In our tests on over 100 crystals, our DFT code's and VASP's mean charges of an element differed by 0.01 e in the median, and by about 0.3 e at most, in perchlorates, where our DFT code's match a calculation with all the electrons."}, "notes": ["Sites are numbered by element in the order of the structure's list, and are given only where an element's atoms differ by 0.05 e or more.", "A Bader charge is not an oxidation state: in a salt it's usually smaller, and in an alloy it also counts how the atoms share the space.", "Our own script averages the atoms' charges, and gives any maximum of the density on a bond between two like atoms of a non-metal or metalloid to those atoms."], "caution": "Some of these results are doubtful; see the notes after them.", "structure": {"cell": {"a": 21.634, "b": 5.5, "c": 9.735, "beta": 112.66}, "sites": [["Ba", "2a", 0, 0, 0], ["Sr", "4i", 0.1076, 0, 0.4956], ["Sr", "4i", 0.1847, 0, 0.9388], ["Sr", "4i", 0.3089, 0, 0.698], ["Sr", "4i", 0.4526, 0, 0.269], ["In", "4i", 0.2987, 0, 0.3036]], "relaxed_in": "r²SCAN", "starting_structure": "a calculated one from the Alexandria database"}, "values": {"mean_charges_e": null}, "ground_state": {"method": "r²SCAN", "program": "our DFT code", "energy_above_hull_meV_per_atom": 54, "magnetic_order": "ferromagnetic", "kind_of_order_is_decided_in_this_method": false}, "notes_on_the_results": {"notes": ["A run for this analysis departs from the ground state's: a moment differs by 0.90 μB. So one of the two isn't converged, or they are in different states. For that reason its figures, which follow, don't count as the crystal's values.", "Bader charges, in e, as each element's mean: Ba +0.27, Sr +0.68 and In −2.84.", "Where an element's atoms differ, their charges by site are: Sr1 +0.86, Sr2 +0.61, Sr3 +1.12 and Sr4 +0.12.", "The atoms' regions have mean volumes, in Å³, of: Ba 59.5, Sr 40.2 and In 76.6.", "The remaining notes are on the crystal's structure and ground state.", "The magnetic order is undecided, since no order with opposed spins was tried. DFT often gives a metal weak moments that the real one lacks, so this one's may not be real."]}, "run_times": {"this_property": ["Our DFT code, r²SCAN single point with Bader charges, 2 runs (11 atoms, 200 k-points, spin-polarised): 4.2 to 10 min each on 16 vCPUs (AMD EPYC)."]}}